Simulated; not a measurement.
{"formula": "Fe2Pd", "space_group": "Fd-3m", "property": "relaxed structure and formation energy", "method": {"name": "r²SCAN", "program": "dft", "known_error": "On magnetic metals in our tests, it missed measured formation enthalpies by 0.08 eV per atom and volumes by 2% on average. Its competing phases and elements may have used one too. Put on one zero, their energies agreed within 0.13 meV per atom in nine of ten, but about one magnetic run in fifty ended in another state."}, "notes": ["A learned potential took the relaxation's first steps, and DFT finished it. No distortion of lower symmetry was looked for, except any that an order of spins or orbitals brings, so the crystal may be unstable against one.", "The hull is built from a list of measured and predicted phases of these elements, in the same method. Most of those were relaxed by a learned potential and then loosely by DFT, which in a few left the potential's cell as it was.", "In our tests the cohesive energies of 22 transition metals missed by 0.4 eV per atom on average, and a compound carries its elements' errors in proportion.", "The states at the Fermi level are averaged over about 0.1 eV.", "The formation energy is relative to ferromagnetic bcc Fe and fcc Pd (ferromagnetic in r²SCAN, unlike the real metal; the moments lower it by about 10 meV per atom).", "r²SCAN puts the magnetic metals Cr, Fe and Co too low in energy beside many of their compounds, so one that has been made can seem unstable, most of all where that element is among its competing phases. In our tests, the formation energies of CoSb, Co₂P, Zr₂Co, HfCo₂, FeGe, FeSi and Cr₃Si lay about 0.1 to 0.2 eV per atom above measured ones, but those of Pt's alloys with Cr or Fe (CrPt₃, FePt, FePt₃ and Fe₃Pt) lay about as far below.", "r²SCAN can give a metal moments that are too large, or that the real one lacks, and can choose the wrong order."], "values": {"formation_energy_eV_per_atom": -0.015, "energy_above_hull_meV_per_atom": 73, "cohesive_energy_eV_per_atom": 4.49, "band_gap_eV": 0.0, "states_at_fermi_level_per_eV_per_atom": 0.48, "unenhanced_sommerfeld_coefficient_mJ_per_K2_per_mol_of_atoms": 1.13, "density_g_per_cm3": 9.25, "volume_Å3_per_atom": 13.05, "magnetic_order": "ferromagnetic", "kind_of_order_is_decided_in_this_method": true, "net_moment_μB_per_formula_unit": 5.96, "dimensions_of_bonding": 3, "is_polar": false, "nearest_neighbours_Å": {"Fe–Fe": 2.4, "Fe–Pd": 2.82}, "neighbours": {"Fe": "6 Fe at 2.40 Å and 6 Pd at 2.82 Å [icosahedron]", "Pd": "12 Fe at 2.82 Å and 4 Pd at 2.94 Å"}, "lowest_mixture_of_other_formulas": [{"formula": "Fe3Pd", "space_group": "P4/nmm", "share_of_atoms": 0.8, "formation_energy_eV_per_atom": -0.07, "structure_is_from": "our own calculations"}, {"formula": "FePd2", "space_group": "I4/mmm", "share_of_atoms": 0.2, "formation_energy_eV_per_atom": -0.161, "structure_is_from": "Alexandria"}], "energy_above_that_mixture_meV_per_atom": 73}, "structure": {"origin_choice": 2, "cell": {"a": 6.792}, "sites": [["Fe", "16c", 0, 0, 0], ["Pd", "8b", 0.375, 0.375, 0.375]], "relaxed_in": "r²SCAN", "before_relaxation": {"source": "a calculated one from the Open Quantum Materials Database", "space_group": "Fd-3m", "origin_choice": 2, "cell": {"a": 6.755}, "sites": [["Fe", "16c", 0, 0, 0], ["Pd", "8b", 0.375, 0.375, 0.375]]}}, "notes_on_the_results": {"notes": ["Another structure of this formula, one from the Materials Project in space group P-3m1, lies 20 meV per atom above the crystal.", "The relaxed crystal is itself among the listed phases, one from OQMD."]}, "run_times": {"relaxation_and_ground_state": ["The learned potential PET-OMat, first guess at the structure, which DFT may not use (6 atoms): 9 s on 4 vCPUs (AMD EPYC).", "r²SCAN single point, 8 runs: from 4 s (6 atoms, 8×8×8 k-mesh, light settings) to 20 s (12 atoms, 256 k-points, spin-polarised, light settings) on 4 vCPUs, summing to 91 s.", "r²SCAN single point (12 atoms, 700 k-points, spin-polarised): 18 s on 16 vCPUs (AMD EPYC).", "r²SCAN relaxation (6 atoms, 8×8×8 k-mesh, spin-polarised, 5 steps): 11 s on 4 vCPUs (AMD EPYC).", "r²SCAN relaxation, 3 runs (spin-polarised): from 11 s (6 atoms, 8×8×8 k-mesh, 5 steps) to 24 s (12 atoms, 256 k-points, 6 steps) on 16 vCPUs (AMD EPYC), summing to 51 s.", "r²SCAN single point (6 atoms, 8×8×8 k-mesh, spin-polarised, light settings): 9 s on 4 vCPUs (AMD EPYC).", "r²SCAN single point with band energies (6 atoms, 10×10×10 k-mesh, bands at 108 k-points, spin-polarised): 19 s on 4 vCPUs (AMD EPYC).", "Together these used 28 vCPU-minutes."]}}